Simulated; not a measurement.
{"formula": "MgNi2O4", "space_group": "Cm", "property": "band gap", "method": {"name": "HSE06, without phonons or spin–orbit coupling", "program": "dft", "known_error": "In our tests HSE06 and r²SCAN disagreed on which magnets are half-metals, as on Co₂MnSi and Co₂FeSi, and we have no test of one spin's gap against measurement."}, "notes": ["HSE06 exaggerates a metal's splitting of the spins, and can make a half-metal of one that really has no such gap, or no moments.", "The calculation keeps the crystal's symmetry, so it could miss a gap that needs orbitals or charges to order, or atoms to pair.", "The remaining notes are on the crystal's structure and ground state.", "r²SCAN+U can choose the wrong magnetic order, or give one to a crystal that really has none."], "caution": "Some of these results are doubtful; see the notes after them.", "structure": {"cell": {"a": 10.164, "b": 5.74, "c": 14.24, "beta": 91.39}, "sites": [["Mg", "2a", 0, 0, 0], ["Mg", "2a", -0.0015, 0, 0.76], ["Mg", "2a", 0.0151, 0, 0.3814], ["Mg", "2a", 0.343, 0, 0.332], ["Mg", "2a", 0.6755, 0, 0.0465], ["Mg", "2a", 0.6701, 0, 0.6686], ["Ni", "2a", 0.1779, 0, 0.5497], ["Ni", "2a", 0.3455, 0, 0.0948], ["Ni", "2a", 0.3331, 0, 0.715], ["Ni", "2a", 0.503, 0, 0.8812], ["Ni", "2a", 0.6808, 0, 0.4268], ["Ni", "2a", 0.8469, 0, 0.2154], ["Ni", "4b", 0.0945, 0.2491, 0.2146], ["Ni", "4b", 0.2493, 0.249, 0.8797], ["Ni", "4b", 0.4269, 0.2488, 0.5479], ["O", "2a", -0.0064, 0, 0.1377], ["O", "2a", 0.0032, 0, 0.6215], ["O", "2a", 0.1611, 0, 0.2866], ["O", "2a", 0.1806, 0, 0.8091], ["O", "2a", 0.3496, 0, 0.4733], ["O", "2a", 0.3573, 0, 0.959], ["O", "2a", 0.488, 0, 0.6231], ["O", "2a", 0.5276, 0, 0.1423], ["O", "2a", 0.6491, 0, 0.8038], ["O", "2a", 0.6991, 0, 0.2939], ["O", "2a", 0.8205, 0, 0.9487], ["O", "2a", 0.8617, 0, 0.4736], ["O", "4b", 0.0949, 0.2337, 0.4751], ["O", "4b", 0.0991, 0.2648, 0.955], ["O", "4b", 0.255, 0.271, 0.1444], ["O", "4b", 0.2644, 0.221, 0.6282], ["O", "4b", 0.3996, 0.2242, 0.8011], ["O", "4b", 0.4375, 0.2724, 0.2867]], "relaxed_in": "r²SCAN+U (U = 2.4 eV on Ni)", "starting_structure": "a calculated one from the Materials Project"}, "values": {"band_gap_eV": 0.0, "gap_of_one_spin_eV": 2.22, "sizes_of_the_largest_moments_within_atomic_spheres_μB": {"Ni": 1.93, "O": 0.16}}, "ground_state": {"method": "r²SCAN+U", "program": "dft", "energy_above_hull_meV_per_atom": 55, "band_gap_eV": 0.0, "magnetic_order": "ferrimagnetic"}, "notes_on_the_results": {"notes": ["Those differ slightly, which adds to the error of any difference between the runs, and can by itself fail a check.", "The bands touch, cross or nearly do, so any gap is under 0.05 eV.", "The band edges aren't followed once the gap has closed, so how far the bands overlap or have crossed is unknown.", "It is a half-metal in HSE06: the minority spin has a gap of 2.22 eV, with the Fermi level about 1.2 eV above the gap's lower edge.", "In r²SCAN+U it is a half-metal too.", "The remaining notes are on the crystal's structure and ground state.", "Another structure of this formula, one from our own calculations in space group Imma, lies 51 meV per atom below the crystal.", "The crystal comes out as a metal with its U, which suits insulators: a U favours moments, and an order of charges or orbitals that would open a gap can be missed."]}, "run_times": {"this_property": ["HSE06 single point with band energies, 2 runs (42 atoms, 50 k-points, bands at 10 k-points, spin-polarised): 5.6 to 10 min each on 32 vCPUs (Intel Xeon).", "PBEsol+U single point, 5 runs (42 atoms, 9 k-points, spin-polarised): 23 to 51 s each on 4 vCPUs (AMD EPYC), summing to 2.9 min.", "PBEsol+U search for the lowest filling of the orbitals (42 atoms, 9 k-points, spin-polarised, light settings): 75 s on 16 vCPUs (AMD EPYC).", "PBEsol+U single point (42 atoms, 9 k-points, spin-polarised): 65 s on 4 vCPUs (AMD EPYC).", "Together these used 9.0 vCPU-hours."]}}